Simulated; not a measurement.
{"formula": "Ce3CuSiS7", "space_group": "P6_3", "property": "Bader charges", "method": {"name": "r²SCAN, with Bader's analysis of the density", "program": "our DFT code", "known_error": "In our tests on over 100 crystals, our DFT code's and VASP's mean charges of an element differed by 0.01 e in the median, and by about 0.3 e at most, in perchlorates, where our DFT code's match a calculation with all the electrons."}, "notes": ["Sites are numbered by element in the order of the structure's list, and are given only where an element's atoms differ by 0.05 e or more.", "A Bader charge is not an oxidation state: in a salt it's usually smaller, and in an alloy it also counts how the atoms share the space.", "Our own script averages the atoms' charges, and gives any maximum of the density on a bond between two like atoms of a non-metal or metalloid to those atoms.", "The remaining notes are on the crystal's structure and ground state.", "r²SCAN leaves the 4f electron of trivalent Ce at the Fermi level, which can make an insulator a metal. A partly filled 4f shell has several states in r²SCAN, and a calculation can end in one that is up to 0.1 eV per atom above the lowest.", "r²SCAN can choose the wrong magnetic order, or give one to a crystal that really has none."], "caution": "The crystal's structure or ground state is in some doubt; see the notes after the results.", "structure": {"cell": {"a": 10.251, "c": 5.823}, "sites": [["Ce", "6c", 0.1257, 0.3571, 0], ["Cu", "2a", 0, 0, 0.4729], ["Si", "2b", "1/3", "2/3", 0.5864], ["S", "2b", "1/3", "2/3", 0.2248], ["S", "6c", 0.0865, 0.2483, 0.4834], ["S", "6c", 0.1137, 0.5879, 0.7256]], "relaxed_in": "r²SCAN", "starting_structure": "a calculated one from the Materials Project"}, "values": {"mean_charges_e": {"Ce": 1.91, "Cu": 0.4, "Si": 2.71, "S": -1.26}, "charges_of_unlike_sites_e": {"S1": -1.38, "S2": -1.15, "S3": -1.34}, "mean_basin_volumes_Å3": {"Ce": 20.0, "Cu": 13.0, "Si": 5.4, "S": 26.6}}, "ground_state": {"method": "r²SCAN", "program": "our DFT code", "energy_above_hull_meV_per_atom": 0, "magnetic_order": "ferromagnetic", "kind_of_order_is_decided_in_this_method": false}, "notes_on_the_results": {"notes": ["The remaining notes are on the crystal's structure and ground state.", "The magnetic order is undecided, since the runs disagree on how the lowest states rank.", "The magnetic order is in doubt, since the runs that ranked the orders may have filled the orbitals differently.", "Beside the open 4f shell of trivalent Ce, the gap in r²SCAN usually opens at the 4f levels, and one of this size was typically a third of HSE06's in our tests."]}, "run_times": {"this_property": ["Our DFT code, r²SCAN single point with Bader charges (24 atoms, 128 k-points, spin-polarised): 18 min on 16 vCPUs (AMD EPYC)."]}}